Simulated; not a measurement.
{"formula": "FePd3O6", "space_group": "Cmmm", "property": "refractive index and optical absorption", "method": {"name": "r²SCAN+U by independent particles, moved to HSE06's gap, without excitons, local fields, phonons or spin–orbit coupling", "program": "dft", "known_error": "We have no test on magnets, and in our tests on 54 other crystals with direct gaps over 1.2 eV, it missed the refractive index measured below the gap by 3% on average."}, "notes": ["In a magnet one shift for all transitions is crude, and those within an ion's own shell, which colour many such crystals, are missing.", "HSE06 can hold up moments and open a false gap in a compound that is really a metal, as many with one d electron or a mixed valence are.", "The onsets share the error of HSE06's gap. In our tests on 44 magnetic insulators of 3d metals, HSE06 missed the measured gap, mostly an edge of absorption, by 0.7 eV on average, and was usually too wide.", "The remaining notes are on the crystal's structure and ground state.", "In our tests on oxides, the gap in r²SCAN with a U missed measured ones by 0.5 eV on average, and was about as often too wide as too narrow.", "r²SCAN+U can choose the wrong magnetic order, or give one to a crystal that really has none."], "caution": "Some of these results are doubtful; see the notes after them.", "values": {"refractive_index_at_long_wavelengths": 3.74, "electronic_permittivity": 14.0, "refractive_index_at_589_nm": 4.12, "refractive_index_at_589_nm_by_polarisation": {"along a": 3.88, "along b": 4.71, "along c": 3.74}, "birefringence_at_long_wavelengths": 0.254, "birefringence_at_589_nm": 0.973, "abbe_number": null, "onset_of_direct_absorption_at_1_per_μm_eV": 0.69, "onset_above_band_gap_eV": 0.11, "onset_of_direct_absorption_at_10_per_μm_eV": 1.3, "direct_absorption_at_589_nm_per_μm": 33, "efficiency_of_an_ideal_solar_cell_0.5_μm_thick_by_direct_absorption_percent": 17.3}, "structure": {"cell": {"a": 7.118, "b": 9.962, "c": 3.109}, "sites": [["Fe", "2a", 0, 0, 0], ["Pd", "2b", 0.5, 0, 0], ["Pd", "4f", 0.25, 0.25, 0.5], ["O", "4j", 0, 0.1511, 0.5], ["O", "8p", 0.2094, 0.3734, 0]], "relaxed_in": "r²SCAN+U (U = 2.5 eV on Fe)", "starting_structure": "a calculated one from the Alexandria database"}, "ground_state": {"method": "r²SCAN+U", "program": "dft", "energy_above_hull_meV_per_atom": 23, "magnetic_order": "antiferromagnetic"}, "notes_on_the_results": {"notes": ["Every transition is moved up by 0.21 eV, which makes the least direct gap 0.59 eV, as in HSE06. That is also its band gap.", "The transition across r²SCAN+U's least direct gap is weak: its Kane energy 2|p|²/m is 0.11 eV, as a mean over polarisations (0.33 along a, 0.00 along b and 0.00 along c). The first transition at that point whose mean Kane energy is 1 eV or more lies 1.55 eV higher.", "Some polarisation reaches 1 per μm at 0.61 eV, and at 0.91 eV all of them do, a spread of 0.29 eV. By axis, it is first reached at 0.61 eV along a, 0.91 eV along b and 0.72 eV along c.", "Up to 8 eV, the mean ε₂, smoothed by 0.1 eV, has a peak of 16 at 2.4 eV.", "Light of 589 nm lies above the direct gap, so the index there is the real part of a complex one, which we haven't tested and which can change fast with the wavelength. The mean index doesn't rise from 656 nm to 486, where it is 4.32 and 3.22, so it has no Abbe number.", "Sunlight (AM1.5G) offers 62.9 mA/cm² above the band gap of 0.59 eV, of which a film 500 nm thick on a mirror, with no reflection at its front, absorbs 59.3. With only the radiative loss of a perfect absorber with that gap, a film's efficiency would be 17.3%.", "Where absorption is strong near so narrow a direct gap, a small error in that gap changes the index greatly, even at long wavelengths. So the index, the permittivity and any birefringence may be far off."]}, "run_times": {"this_property": ["HSE06 single point with band energies, 2 runs (20 atoms, 45 k-points, bands at 9 k-points, spin-polarised): 60 to 86 s each on 16 vCPUs (AMD EPYC).", "PBEsol+U single point, 2 runs (20 atoms, 16 k-points, spin-polarised): 8 s each on 4 vCPUs (AMD EPYC).", "PBEsol+U search for the lowest filling of the orbitals (20 atoms, 16 k-points, spin-polarised, light settings): 26 s on 4 vCPUs (AMD EPYC).", "r²SCAN+U single point with independent-particle optics (20 atoms, 180 k-points, 90-point k-mesh for the optics, 198 bands, k·p interpolation between the k-points, spin-polarised): 2.0 min on 16 vCPUs (AMD EPYC).", "r²SCAN+U single point with independent-particle optics (20 atoms, 180 k-points, 1 k-point for the optics, 63 empty bands, spin-polarised): 25 s on 16 vCPUs (AMD EPYC).", "Together these used 81 vCPU-minutes."]}}